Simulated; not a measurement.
{"series": "CH3CH* + O* → CH2CH* + OH*, on the clean faces of conductors", "what_changes": "the face", "about": "These values are gathered from the members' own records, and the series may have further members that aren't given here. A pair of members is compared in the methods that have both. The methods disagree on it if two put it in opposite orders, each by more than any stated margin, and it's otherwise too close to tell if one is within that margin. Signs are counted likewise. A percentage is null where the mean size is within the margin. Agreement between methods doesn't show that they're right.", "quantities": [{"quantity": "the reaction's energy, in eV", "methods_and_checks": ["Plane-wave PAW DFT. rev-vdW-DF2 made the structures and vibrations, from starts that learned potentials proposed, and r²SCAN+rVV10, optB88-vdW and RPBE are single points on those structures. optB88-vdW is close kin to rev-vdW-DF2, so their agreement shows little, and RPBE has no dispersion, so it binds large fragments too weakly. A star marks what is adsorbed. Each fragment is alone in its cell on a clean face, where a film that grows is crowded and rough. Energies are electronic, with no zero-point energy unless they say so. Against 9 binding energies of H, O and small molecules on Ru, Rh and Ir, derived from measurements, the mean absolute error was 0.33 eV (29% of the mean size) in rev-vdW-DF2, 0.49 (43%) in r²SCAN+rVV10, 0.33 (29%) in optB88-vdW and 0.29 (25%) in RPBE. In rev-vdW-DF2, all of them were too strong. RPBE's error is mostly that of NH₃ and two alkanes, which it binds too weakly or not at all. In rev-vdW-DF2, 7 differences between them of over 0.2 eV (0.61 on average) were 25% off, and 100% had the right sign. So rev-vdW-DF2 missed our pass mark (0.2 eV and 25%, with differences under 50% off and 85% right in sign). Trends between faces are barely tested. No measured case had a halogen, a precursor or a large ligand, or was on Mo or a compound."], "members": [{"member": "Co(0001)", "rev-vdW-DF2": 0.18, "r²SCAN+rVV10": -0.12, "optB88-vdW": 0.21, "RPBE": 0.32}, {"member": "Cu(111)", "rev-vdW-DF2": -0.43, "r²SCAN+rVV10": -0.52, "optB88-vdW": -0.42, "RPBE": -0.3}, {"member": "Ir(100)", "rev-vdW-DF2": -0.53, "r²SCAN+rVV10": -0.68, "optB88-vdW": -0.38, "RPBE": -0.32}, {"member": "Ir(111)", "rev-vdW-DF2": -0.06, "r²SCAN+rVV10": -0.09, "optB88-vdW": -0.01, "RPBE": 0.03}, {"member": "Ir(211)", "rev-vdW-DF2": -0.27, "r²SCAN+rVV10": -0.39, "optB88-vdW": -0.22, "RPBE": -0.13}, {"member": "Mo(110)", "rev-vdW-DF2": 0.44, "r²SCAN+rVV10": 0.42, "optB88-vdW": 0.49, "RPBE": 0.55}, {"member": "Mo(111)", "rev-vdW-DF2": 0.19, "r²SCAN+rVV10": 0.09, "optB88-vdW": 0.21, "RPBE": 0.1}, {"member": "Mo(321)", "rev-vdW-DF2": -0.06, "r²SCAN+rVV10": -0.08, "optB88-vdW": 0.02, "RPBE": 0.07}, {"member": "Ni(111)", "rev-vdW-DF2": 0.16, "r²SCAN+rVV10": -0.09, "optB88-vdW": 0.18, "RPBE": 0.33}, {"member": "Pt(111)", "rev-vdW-DF2": -0.21, "r²SCAN+rVV10": -0.21, "optB88-vdW": -0.16, "RPBE": -0.14}, {"member": "Rh(100)", "rev-vdW-DF2": -0.34, "r²SCAN+rVV10": -0.35, "optB88-vdW": -0.33, "RPBE": -0.25}, {"member": "Rh(111)", "rev-vdW-DF2": 0.21, "r²SCAN+rVV10": 0.12, "optB88-vdW": 0.24, "RPBE": 0.42}, {"member": "Rh(211)", "rev-vdW-DF2": -0.34, "r²SCAN+rVV10": -0.44, "optB88-vdW": -0.3, "RPBE": -0.23}, {"member": "Ru(0001)", "rev-vdW-DF2": 0.42, "r²SCAN+rVV10": 0.41, "optB88-vdW": 0.46, "RPBE": 0.56}, {"member": "Ru(10-11)", "rev-vdW-DF2": 0.33, "r²SCAN+rVV10": 0.26, "optB88-vdW": 0.36, "RPBE": 0.55}, {"member": "Ru(10-15)", "rev-vdW-DF2": 0.01, "r²SCAN+rVV10": -0.07, "optB88-vdW": 0.22, "RPBE": 0.39}, {"member": "W(110)", "rev-vdW-DF2": 0.48, "r²SCAN+rVV10": 0.45, "optB88-vdW": 0.52, "RPBE": 0.57}], "agreement": {"margin": 0.05, "all methods but RPBE": {"on_each_member's_sign": {"agree": 12, "disagree": 3, "too_close_to_tell": 2}, "on_each_pair's_order": {"agree": 111, "disagree": 0, "too_close_to_tell": 25}}, "all methods": {"on_each_member's_sign": {"agree": 12, "disagree": 4, "too_close_to_tell": 1}, "on_each_pair's_order": {"agree": 105, "disagree": 5, "too_close_to_tell": 26}}, "r²SCAN+rVV10 against rev-vdW-DF2": {"on_each_member's_sign": {"agree": 14, "disagree": 2, "too_close_to_tell": 1}, "on_each_pair's_order": {"agree": 115, "disagree": 0, "too_close_to_tell": 21}, "mean_difference": -0.0865, "mean_absolute_difference_as_percent_of_the_mean_size": 31.5, "mean_absolute_difference_in_changes_between_members_as_percent_of_their_mean_size": 23.5}, "optB88-vdW against rev-vdW-DF2": {"on_each_member's_sign": {"agree": 14, "disagree": 0, "too_close_to_tell": 3}, "on_each_pair's_order": {"agree": 120, "disagree": 0, "too_close_to_tell": 16}, "mean_difference": 0.0535, "mean_absolute_difference_as_percent_of_the_mean_size": 19.5, "mean_absolute_difference_in_changes_between_members_as_percent_of_their_mean_size": 12.6}, "RPBE against rev-vdW-DF2": {"on_each_member's_sign": {"agree": 14, "disagree": 1, "too_close_to_tell": 2}, "on_each_pair's_order": {"agree": 114, "disagree": 3, "too_close_to_tell": 19}, "mean_difference": 0.138, "mean_absolute_difference_as_percent_of_the_mean_size": 54.1, "mean_absolute_difference_in_changes_between_members_as_percent_of_their_mean_size": 25.5}}}, {"quantity": "the barrier, as the rise from the reactants to the highest of them, the top and the products, in eV", "methods_and_checks": ["Plane-wave PAW DFT. rev-vdW-DF2 made the structures and vibrations, from starts that learned potentials proposed, and r²SCAN+rVV10, optB88-vdW and RPBE are single points on those structures. optB88-vdW is close kin to rev-vdW-DF2, so their agreement shows little, and RPBE has no dispersion, so it binds large fragments too weakly. A star marks what is adsorbed. Each fragment is alone in its cell on a clean face, where a film that grows is crowded and rough. Energies are electronic, with no zero-point energy unless they say so. Against 15 barriers of small molecules on Ru, Rh, Ir and NiAl, derived from measurements (three are those of functionals that match molecular beams, one of them RPBE), the mean absolute error was 0.41 eV (46% of the mean size) in rev-vdW-DF2, 0.50 (55%) in r²SCAN+rVV10, 0.35 (39%) in optB88-vdW and 0.16 (18%) in RPBE. On average rev-vdW-DF2 put the 7 from the gas 0.56 eV (77%) too low, the 5 splittings on the surface 0.29 eV (31%) too low and the 3 recombinations 0.28 eV (22%) too high. In rev-vdW-DF2, 29 differences between them of over 0.2 eV (0.87 on average) were 58% off, and 86% had the right sign. So rev-vdW-DF2 missed our pass mark (0.2 eV and 25%, with differences under 50% off and 85% right in sign). RPBE met it. Trends between faces are barely tested. No measured case had a halogen, a precursor or a large ligand, or was on Mo or a silicide."], "members": [{"member": "Co(0001)", "rev-vdW-DF2": 1.19, "r²SCAN+rVV10": 1.13, "optB88-vdW": 1.28, "RPBE": 1.4}, {"member": "Cu(111)", "rev-vdW-DF2": 0.62, "r²SCAN+rVV10": 0.75, "optB88-vdW": 0.62, "RPBE": 0.69}, {"member": "Ir(100)", "rev-vdW-DF2": 0.88, "r²SCAN+rVV10": 0.91, "optB88-vdW": 0.89, "RPBE": 0.94}, {"member": "Ir(111)", "rev-vdW-DF2": 1.07, "r²SCAN+rVV10": 1.1, "optB88-vdW": 1.06, "RPBE": 1.09}, {"member": "Ir(211)", "rev-vdW-DF2": 1.64, "r²SCAN+rVV10": 1.72, "optB88-vdW": 1.69, "RPBE": 1.83}, {"member": "Mo(110)", "rev-vdW-DF2": 1.3, "r²SCAN+rVV10": 1.36, "optB88-vdW": 1.36, "RPBE": 1.36}, {"member": "Mo(111)", "rev-vdW-DF2": 0.97, "r²SCAN+rVV10": 0.95, "optB88-vdW": 1.02, "RPBE": 0.96}, {"member": "Mo(321)", "rev-vdW-DF2": 1.03, "r²SCAN+rVV10": 1.16, "optB88-vdW": 1.06, "RPBE": 1.15}, {"member": "Ni(111)", "rev-vdW-DF2": 1.25, "r²SCAN+rVV10": 1.16, "optB88-vdW": 1.32, "RPBE": 1.43}, {"member": "Pt(111)", "rev-vdW-DF2": 1.09, "r²SCAN+rVV10": 1.16, "optB88-vdW": 1.11, "RPBE": 1.16}, {"member": "Rh(100)", "rev-vdW-DF2": 1.11, "r²SCAN+rVV10": 1.25, "optB88-vdW": 1.09, "RPBE": 1.11}, {"member": "Rh(111)", "rev-vdW-DF2": 1.36, "r²SCAN+rVV10": 1.45, "optB88-vdW": 1.39, "RPBE": 1.52}, {"member": "Rh(211)", "rev-vdW-DF2": 0.98, "r²SCAN+rVV10": 0.93, "optB88-vdW": 1.1, "RPBE": 1.45}, {"member": "Ru(0001)", "rev-vdW-DF2": 1.37, "r²SCAN+rVV10": 1.46, "optB88-vdW": 1.46, "RPBE": 1.51}, {"member": "Ru(10-11)", "rev-vdW-DF2": 1.26, "r²SCAN+rVV10": 1.27, "optB88-vdW": 1.31, "RPBE": 1.48}, {"member": "Ru(10-15)", "rev-vdW-DF2": 1.49, "r²SCAN+rVV10": 1.5, "optB88-vdW": 1.58, "RPBE": 1.7}, {"member": "W(110)", "rev-vdW-DF2": 1.39, "r²SCAN+rVV10": 1.48, "optB88-vdW": 1.43, "RPBE": 1.44}], "agreement": {"margin": 0.05, "all methods but RPBE": {"on_each_member's_sign": {"agree": 17, "disagree": 0}, "on_each_pair's_order": {"agree": 101, "disagree": 2, "too_close_to_tell": 33}}, "all methods": {"on_each_member's_sign": {"agree": 17, "disagree": 0}, "on_each_pair's_order": {"agree": 90, "disagree": 9, "too_close_to_tell": 37}}, "r²SCAN+rVV10 against rev-vdW-DF2": {"on_each_member's_sign": {"agree": 17, "disagree": 0}, "on_each_pair's_order": {"agree": 109, "disagree": 2, "too_close_to_tell": 25}, "mean_difference": 0.0435, "mean_absolute_difference_as_percent_of_the_mean_size": 5.9, "mean_absolute_difference_in_changes_between_members_as_percent_of_their_mean_size": 28.4}, "optB88-vdW against rev-vdW-DF2": {"on_each_member's_sign": {"agree": 17, "disagree": 0}, "on_each_pair's_order": {"agree": 114, "disagree": 0, "too_close_to_tell": 22}, "mean_difference": 0.0453, "mean_absolute_difference_as_percent_of_the_mean_size": 4.2, "mean_absolute_difference_in_changes_between_members_as_percent_of_their_mean_size": 16.0}, "RPBE against rev-vdW-DF2": {"on_each_member's_sign": {"agree": 17, "disagree": 0}, "on_each_pair's_order": {"agree": 106, "disagree": 4, "too_close_to_tell": 26}, "mean_difference": 0.131, "mean_absolute_difference_as_percent_of_the_mean_size": 11.2, "mean_absolute_difference_in_changes_between_members_as_percent_of_their_mean_size": 43.6}}}]}